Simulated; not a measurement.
{"formula": "YCu3Fe4O12", "space_group": "Im-3", "property": "magnetic ground state among collinear orders", "method": {"name": "r²SCAN+U (U = 2.5 eV on Fe)", "program": "dft", "known_error": "On oxides and halides with a U in our tests, it told rightly whether a magnet has a net moment or is an antiferromagnet in 158 of 184, missed measured ordered moments by 0.3 μB on average, and gave an order to 10 of 11 that really have none."}, "notes": ["The moments are spins alone, and a site's is that within a sphere whose radius is about 0.4 of its atom's shortest bond.", "The measured crystal that matches it was made under high pressure, and may be only metastable at normal pressure.", "r²SCAN binds monovalent Cu in oxides too weakly against divalent Cu and the metal, by about 0.1 eV for each Cu atom in our test against measurement. So it makes Cu₂O unstable against CuO and Cu, though the real one is stable.", "In our tests on oxides, the gap in r²SCAN with a U missed measured ones by 0.5 eV on average, and was about as often too wide as too narrow."], "caution": "Some of these results are doubtful; see the notes after them.", "structure": {"cell": {"a": 7.365}, "sites": [["Y", "2a", 0, 0, 0], ["Cu", "6b", 0, 0.5, 0.5], ["Fe", "8c", 0.25, 0.25, 0.25], ["O", "24g", 0, 0.1648, 0.3085]], "relaxed_in": "r²SCAN+U (U = 2.5 eV on Fe)", "starting_structure": "a measured one from the Crystallography Open Database"}, "values": {"magnetic_order": "antiferromagnetic", "kind_of_order_is_decided_in_this_method": true, "net_moment_μB_per_formula_unit": 0.0, "site_moments_μB": {"Fe": [3.9, -3.9]}, "list_of_orders": [{"order": "the ground state's order (spins opposed in all of the Fe–Fe pairs at 3.69 Å and none at 5.21 Å)", "energy_meV_per_magnetic_atom": -198}, {"order": "spins opposed in 2/3 of the Fe–Fe pairs at 3.69 Å and 2/3 at 5.21 Å", "energy_meV_per_magnetic_atom": -140}, {"order": "spins opposed in 1/3 of the Fe–Fe pairs at 3.69 Å and half at 5.21 Å", "energy_meV_per_magnetic_atom": -73}, {"order": "spins opposed in 1/3 of the Fe–Fe pairs at 3.69 Å and 2/3 at 5.21 Å", "energy_meV_per_magnetic_atom": -73}, {"order": "parallel spins", "energy_meV_per_magnetic_atom": 0}]}, "measured": ["The measured magnetic order is ferrimagnetic (Etani et al., Journal of the American Chemical Society, 2013).", "A real order can be non-collinear, or repeat over a longer distance than any of the few arrangements that are calculated."], "ground_state": {"method": "r²SCAN+U", "program": "dft", "energy_above_hull_meV_per_atom": 24}, "notes_on_the_results": {"notes": ["By their coarse meshes of k-points, the list's energies can be several meV off.", "Spins are opposed in all of the Fe–Fe pairs at 3.68 Å and in none at 5.21 Å. The spins form alternating (111) layers, 2.1 Å apart.", "This is the lowest state found from nine collinear starts. The list's distances and energies, per Fe, are from rougher runs with fewer k-points, on the structure relaxed from parallel spins. With the two compared states relaxed and with the full k-points, this state lies 200 meV per Fe below parallel spins. The list leaves out the state without moments, which lies at +1920. In the list, the state at 0 is a metal."]}}